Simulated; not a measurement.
{"formula": "KLuNiO3", "space_group": "Cmcm", "property": "relaxed structure and formation energy", "method": {"name": "r²SCAN+U (U = 2.4 eV on Ni)", "program": "dft", "known_error": "On oxides and halides with a U in our tests, it missed measured formation enthalpies by 0.03 eV per atom and volumes by 1% on average. Its competing phases and elements may have used any of our builds. Put on one zero, their energies agreed within 0.13 meV per atom in nine of ten, but about one magnetic run in fifty ended in another state."}, "notes": ["A learned potential took the relaxation's first steps, and DFT finished it. No distortion of lower symmetry was looked for, except any that an order of spins or orbitals brings, so the crystal may be unstable against one.", "The hull is built from a list of measured and predicted phases of these elements, in the same method. Most of those were relaxed by a learned potential and then loosely by DFT, which in a few left the potential's cell as it was.", "The energies of the metals with a U, and of O₂, F₂ and Cl₂, each have a shift that is fitted to measured formation enthalpies.", "A label such as O1 counts that element's sites, in the structure's order.", "The formation energy is relative to bcc K, hcp Lu (ferromagnetic in r²SCAN, unlike the real metal; the moments lower that metal by about 25 meV per Lu atom), Ni's fitted energy and O₂'s fitted energy.", "Our list of phases has no other structure of this formula, so none was compared.", "Its gap is called direct or indirect in the zone of the magnetic cell, which is twice as large as the crystal's primitive cell and folds its bands.", "In our tests on oxides of divalent Mn or Ni, the gap in r²SCAN with a U was mostly too narrow, by up to 1.8 eV.", "r²SCAN+U can choose the wrong magnetic order, or give one to a crystal that really has none."], "caution": "Some of these results are doubtful; see the notes after them.", "structure": {"cell": {"a": 3.401, "b": 12.431, "c": 8.915}, "sites": [["K", "4c", 0, 0.293, 0.25], ["Lu", "4a", 0, 0, 0], ["Ni", "4c", 0, 0.5662, 0.25], ["O", "4c", 0, 0.9741, 0.25], ["O", "8f", 0, 0.3889, 0.5455]], "relaxed_in": "r²SCAN+U (U = 2.4 eV on Ni)", "before_relaxation": {"source": "a calculated one from the Open Quantum Materials Database", "space_group": "Cmcm", "cell": {"a": 3.383, "b": 11.962, "c": 8.834}, "sites": [["K", "4c", 0, 0.2869, 0.25], ["Lu", "4a", 0, 0, 0], ["Ni", "4c", 0, 0.5642, 0.25], ["O", "4c", 0, 0.9704, 0.25], ["O", "8f", 0, 0.3848, 0.5475]]}}, "values": {"formation_energy_eV_per_atom": -2.285, "energy_above_hull_meV_per_atom": 186, "band_gap_eV": 2.24, "gap_is_direct": false, "least_direct_gap_eV": 2.34, "density_g_per_cm3": 5.65, "volume_Å3_per_atom": 15.71, "magnetic_order": "antiferromagnetic", "kind_of_order_is_decided_in_this_method": true, "net_moment_μB_per_formula_unit": 0.0, "dimensions_of_bonding": 3, "is_polar": false, "nearest_neighbours_Å": {"Ni–O": 1.91, "Lu–O": 2.23, "K–O": 2.82}, "neighbours": {"K": "8 O (2 at 2.82, 2 at 2.89 and 4 at 3.37 Å) and 2 Ni at 3.29 Å [1 more O at 3.96 Å]", "Lu": "6 O (4 at 2.23 and 2 at 2.25 Å) [LuO₆ octahedron, angles 80 to 100°]", "Ni": "4 O (2 at 1.91 and 2 at 2.05 Å) [NiO₄, with angles of 99, 112 and 146°]", "O1": "2 Ni at 2.05 Å, 2 Lu at 2.25 Å and 2 K at 2.82 Å", "O2": "1 Ni at 1.91 Å, 2 Lu at 2.23 Å and 3 K (1 at 2.89 and 2 at 3.37 Å)"}, "shortest_distances_of_other_pairs_Å": {"Lu–Ni": 2.92, "K–K": 3.4, "Lu–Lu": 3.4, "Ni–Ni": 3.4, "K–Lu": 3.81}, "lowest_mixture_of_other_formulas": [{"formula": "KLuO2", "space_group": "R-3m", "share_of_atoms": 0.667, "formation_energy_eV_per_atom": -3.09, "structure_is_from": "the Materials Project"}, {"formula": "NiO", "space_group": "Fm-3m", "share_of_atoms": 0.333, "formation_energy_eV_per_atom": -1.234, "structure_is_from": "the Materials Project"}], "energy_above_that_mixture_meV_per_atom": 186}, "notes_on_the_results": {"notes": ["Through its 6 O, Lu shares edges with 2 Lu and 4 Ni, and corners with 2 Lu (Lu–O–Lu 164°). Through its 4 O, Ni shares edges with 4 Lu, and corners with 2 Ni (Ni–O–Ni 112°). That count leaves out K.", "Occupations of the d shells' natural orbitals, out of 1 for each spin, with U = 2.4 eV on Ni: Ni, majority 1.00, 0.99 × 3, 0.98 and minority 0.99 × 2, 0.98, 0.23, 0.12.", "The electrons with a U may settle in several states, and this is the lowest that a search found in this cell."]}, "run_times": {"relaxation_and_ground_state": ["The learned potential PET-OMat, first guess at the structure, which DFT may not use (12 atoms): 8 s on 4 vCPUs (Intel Xeon).", "r²SCAN+U single point, 14 runs: from 10 s (12 atoms, 48 k-points, light settings) to 34 s (24 atoms, 24 k-points, spin-polarised, light settings) on 4 vCPUs (Intel Xeon), summing to 5.5 min.", "r²SCAN+U single point, 4 runs (spin-polarised): from 14 s (24 atoms, 24 k-points, light settings) to 28 s (24 atoms, 120 k-points) on 16 vCPUs (Intel Xeon), summing to 84 s.", "r²SCAN+U search for the lowest filling of the orbitals, 2 runs (spin-polarised, light settings): 22 s (24 atoms, 8 k-points) and 59 s (12 atoms, 20 k-points) on 4 vCPUs (Intel Xeon).", "r²SCAN+U relaxation, 2 runs (spin-polarised, 6 steps): 13 s (24 atoms, 24 k-points) and 18 s (12 atoms, 81 k-points) on 16 vCPUs.", "r²SCAN+U single point with band energies, 2 runs (24 atoms, 120 k-points, spin-polarised): 28 s (bands at 10 k-points) and 77 s (bands at 87 k-points) on 16 vCPUs (Intel Xeon).", "Together these used 87 vCPU-minutes."]}}